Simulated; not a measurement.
{"formula": "PdPtCuAl", "space_group": "F-43m", "property": "optical response and colour of a metal", "method": {"name": "r²SCAN", "program": "dft", "known_error": "In our tests on 21 metals, its reflectance near 633 nm missed the measured one by 4 percentage points in the median, but by 19 to 28 in copper, TiN and AuAl₂, and in an earlier test by 38 in VN."}, "notes": ["The spectrum is that of independent particles, without local fields or spin–orbit coupling. The free electrons' damping isn't calculated, but taken as 0.1 eV. The transitions between bands are smeared by 0.1 eV, and their lifetimes, which would smooth peaks and dips, are left out.", "A reflectance is a flat surface's at normal incidence, and the colour is that of its mirror reflection in daylight. They and ε are means over polarisations. The film is free-standing and has that mean ε, and the sunlight is AM1.5G. The sphere is far smaller than the wavelength, and a value for a range is a mean over photon energy.", "r²SCAN puts the filled d bands of Cu too high, so any transitions from them begin too low, in a true metal by some tenths of an eV.", "The lowest plasmon is taken as the first energy at which ε₁ rises through zero with an ε₂ under 2, or under 5 if that zero is sharp. The strongest peak of energy loss can lie far higher. Over 8 eV ε₁ often grazes zero, so the plasmon can be many eV wide, and another zero could have counted. Its energy hasn't been tested against measurement."], "structure": {"cell": {"a": 6.023}, "sites": [["Pd", "4a", 0, 0, 0], ["Pt", "4b", 0.5, 0.5, 0.5], ["Cu", "4c", 0.25, 0.25, 0.25], ["Al", "4d", 0.75, 0.75, 0.75]], "relaxed_in": "r²SCAN", "starting_structure": "a calculated one from the Alexandria database"}, "values": {"unscreened_plasma_energy_of_free_electrons_eV": 7.03, "lowest_plasmon_eV": 17.43, "interband_onset_eV": null, "reflectance_percent": {"450 nm": 47, "550 nm": 57, "633 nm": 60, "650 nm": 61}, "permittivity_at_633_nm": {"ε1": -7.2, "ε2": 13}, "interband_ε2": {"0.5 eV": 69, "0.75 eV": 24, "1 eV": 9.9, "1.25 eV": 7.8, "1.5 eV": 11, "2 eV": 12, "3 eV": 8.4, "5 eV": 5.0}, "plasmonic_quality_−ε1/ε2_at_633_nm": 0.56, "colour_CIELAB": {"L*": 80, "a*": 0, "b*": 10, "C*": 10}, "sunlight_absorbed_by_an_opaque_piece_percent": 32, "daylight_through_a_10_nm_film_percent": 36, "absorption_of_a_small_sphere_in_water_um2_per_um3": {"400 to 700 nm": 26, "700 to 1350 nm": 5.4}, "mean_interband_ε2_from_800_to_2500_nm": 20}, "ground_state": {"method": "r²SCAN", "program": "dft", "energy_above_hull_meV_per_atom": 6, "magnetic_order": "none"}, "notes_on_the_results": {"notes": ["The mean ε₁ first rises through zero at 4.08 eV, but with an ε₂ of 6.3 that is too damped to count as a plasmon. The lowest zero that is sharp, or has little loss, is the plasmon at 17.43 eV.", "Up to 8 eV, the mean ε₂ of the transitions between bands has a local peak of 12 at 1.8 eV. It is already over 1 at 0.3 eV, the lowest energy that is looked at, so no onset is given. A clear window, in which it stays under 1 just above the plasmon, is looked for only where the plasmon lies under 5 eV.", "Between 0.5 and 5 eV, a small sphere of it in water absorbs with its most prominent peak at 4.96 eV, where its cross-section for each volume is 70 μm² per μm³ and ε is 0.01 + 5.2i. The sphere's plasmon needs ε₁ near −3.5 and a small ε₂."]}, "run_times": {"this_property": ["r²SCAN single point with independent-particle optics (4 atoms, 10×10×10 k-mesh, 59 bands, k·p interpolation between the k-points): 29 s on 4 vCPUs (AMD EPYC)."]}}